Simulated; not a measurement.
{"formula": "ZrRh2Pt8", "space_group": "C2/m", "property": "plasma frequency and Fermi velocity", "method": {"name": "r²SCAN", "program": "The DFT code and BoltzTraP2 26.3.1", "known_error": "In our tests on 28 metals, its plasma frequencies missed the measured ones by 13% in the median and were mostly too high, most of all in the magnets Fe and FeSn, at 1.7 and 2.6 times the measured."}, "notes": ["BoltzTraP2 interpolated the bands from 15425 irreducible k-points. The sums over the Fermi surface are at 300 K, without spin–orbit coupling. The plasma frequency is Drude's, unscreened. All electrons are taken to have one mean free path λ, which isn't calculated. Correlations that make electrons heavier are left out.", "These are the figures of the magnetic order that is given, and can change much with that order.", "The remaining notes are on the crystal's structure and ground state.", "The magnetic orders were compared without spin–orbit coupling, which is strong on Rh, and can change which is lowest.", "r²SCAN can give a metal moments that are too large, or that the real one lacks, and can choose the wrong order."], "values": {"plasma_frequency_eV": 3.64, "rms_fermi_velocity_1e5_m_per_s": 2.78, "resistivity_times_mean_free_path_1e-16_ohm_m2": 11.9, "lowest_plasma_frequency_eV": 3.26, "highest_plasma_frequency_eV": 4.05, "resistivity_times_mean_free_path_along_best_axis_1e-16_ohm_m2": 9.65, "resistivity_times_mean_free_path_along_worst_axis_1e-16_ohm_m2": 14.8, "spin_polarisation_of_current_percent": -5}, "structure": {"cell": {"a": 14.263, "b": 3.936, "c": 6.279, "beta": 105.42}, "sites": [["Zr", "2a", 0, 0, 0], ["Rh", "4i", 0.2764, 0, 0.3713], ["Pt", "4i", 0.094, 0, 0.4479], ["Pt", "4i", 0.1838, 0, 0.9151], ["Pt", "4i", 0.3637, 0, 0.8148], ["Pt", "4i", 0.4524, 0, 0.275]], "relaxed_in": "r²SCAN", "starting_structure": "a calculated one from the Alexandria database"}, "ground_state": {"method": "r²SCAN", "program": "dft", "energy_above_hull_meV_per_atom": 42, "magnetic_order": "ferromagnetic"}, "notes_on_the_results": {"notes": ["The plasma frequency is 4.05 eV along b, 3.55 at 24° from c and 3.26 at 14° from [101], with a root mean square of 3.64.", "The resistivity times λ is 9.65 × 10⁻¹⁶ Ω m² along b, 12.4 at 22° from c and 14.8 at 11° from [101], with a harmonic mean of 11.9.", "The mean plasma frequency is 2.51 eV for the majority spin and 2.63 eV for the minority spin, which add in squares. In these sums the two spins have 0.50 and 0.51 states per eV and atom, with root-mean-square velocities of 2.72 and 2.83 × 10⁵ m/s. With one relaxation time, the current's spin polarisation is 5%, in favour of the minority spin."]}, "run_times": {"this_property": ["r²SCAN single point with band energies, 66 runs (11 atoms, 588 k-points, spin-polarised): from 22 s (bands at 128 k-points) to 3.0 min (bands at 454 k-points) on 16 vCPUs, summing to 60 min.", "BoltzTraP2, band interpolation and Boltzmann transport, 4 runs (11 atoms): from 6 s (17 bands, 128 irreducible k-points) to 83 s (19 bands, 2,740 irreducible k-points) on 4 vCPUs (AMD EPYC), summing to 1.9 min.", "BoltzTraP2, band interpolation and Boltzmann transport, 2 runs (11 atoms, 19 bands): 2.4 min (7,352 irreducible k-points) and 15 min (15,425 irreducible k-points) on 32 vCPUs.", "Together these used 25 vCPU-hours."]}}